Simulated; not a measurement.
{"material": "amorphous Ge₂₆S₇₄", "family": "selector and phase-change alloys", "design": {"base": "S", "second": "Ge", "second_percent": 26, "third": null, "third_percent": 0, "fourth": null, "fourth_percent": 0}, "nominal_atomic_percent": {"Ge": 26.0, "S": 74.0}, "method": "One cell of this glass, which learned potentials quenched from the melt and DFT then relaxed. One cell's values scatter about the glass's. The melts were cooled under a load, which was chosen to bring six trial glasses near their measured densities. So fast a quench leaves more disorder than a real glass has, and the composition may really crystallise or unmix. VASP then calculated the cells in r²SCAN+rVV10 at one k-point, without spin. A learned potential proposes how the ions follow a strain or a field, and directions in which it slides are pinned. That can leave one cell's modulus a fifth too high. The moduli are Voigt's averages, an upper bound. Neighbours are counted within 0.4 Å of the sum of their covalent radii but not across four-membered rings, and their means are over the atoms. The mean bond length averages each kind of bond's median. The formation energy is from the elements' crystals and molecules, with no correction. The electrons' responses are plain r²SCAN's. The spectrum is of independent electrons on a finer mesh, with the empty bands raised by HSE06's shift. Tauc's line is fitted where α is 100,000 to 400,000 per cm. The index is at 1550 nm, from that spectrum alone. The index leaves out the defects' absorption, below the Tauc gap or under 0.25 eV in r²SCAN. A nearly gapless cell's index can be a fifth from the others'.", "check_against_measurements": {"summary": "Against measurements on chalcogenide films and glasses, this method's mean error, and its root-mean-square error in a change, were: density 3% low and 4% (32 cases, and 1 with no value); Young's modulus 14% low and 20% (32 cases); index 7% high and 11% (18 cases); dielectric constant κ 4% high and 24% (8 cases, and 2 with no value); Tauc gap 22% low and 29% (27 cases). Over amorphous materials of all sorts, they were 1% high and 2% for 50 bond lengths, and 1% high and 13% for 53 coordination numbers. Between like materials the Tauc gap did no better than predicting no change. There were too few cases to judge dielectric constant κ. No formation energy or thermal conductivity was compared.", "properties": {"density": {"bar": "met", "least_change_taken_as_resolved": "10%"}, "Young's modulus": {"bar": "missed, with an error in a change of 20%, against a bar of 13% and 44% for predicting no change", "least_change_taken_as_resolved": "22%"}, "refractive index": {"bar": "missed, with an error in a change of 11%, against a bar of 3.5% and 22% for predicting no change", "least_change_taken_as_resolved": "13%"}, "mean bond length": {"bar": "missed, with an error in a change of 2.7% among films, against a bar of 2% and 22% for predicting no change", "least_change_taken_as_resolved": "4%"}, "mean coordination number": {"bar": "missed, with an error in a change of 13% (15% among films), against a bar of 10% and 69% for predicting no change", "least_change_taken_as_resolved": "17%"}}, "failed": {"Tauc gap, between like materials": "an error in a change of 29%, against a bar of 9% and 24% for predicting no change"}}, "atoms_in_the_cell": {"Ge": 26, "S": 74}, "density_g_per_cm3": 2.543, "mean_coordination": 2.52, "mean_bond_length_angstrom": 2.207, "formation_energy_ev_per_atom": -0.206, "failures": ["It gave no elastic constants. They came out unstable, which this method's noise can cause."], "structure_from_the_learned_potential": {"cubic_cell_side_angstrom": 14.146, "positions_angstrom": {"Ge": [[10.475, 10.432, 5.042], [3.332, 12.531, 5.403], [5.163, 10.927, 11.503], [0.233, 11.637, 9.883], [5.697, 3.358, 13.345], [11.244, 13.45, 3.119], [8.288, 1.295, 11.606], [2.94, 1.609, 0.391], [9.201, 8.716, 7.851], [6.749, 9.201, 13.293], [8.293, 10.69, 2.1], [2.525, 13.436, 2.213], [3.239, 10.995, 8.556], [7.293, 0.995, 8.84], [12.796, 6.622, 12.492], [8.192, 7.09, 10.735], [12.181, 12.517, 11.566], [11.536, 10.882, 0.433], [13.739, 4.061, 10.529], [2.804, 3.69, 11.801], [11.207, 6.266, 9.443], [5.647, 0.137, 5.862], [7.097, 3.104, 6.278], [14.14, 8.188, 0.967], [1.579, 6.734, 3.74], [12.425, 2.378, 4.769]], "S": [[8.992, 13.857, 3.244], [7.245, 13.567, 7.259], [5.303, 11.33, 9.301], [7.859, 3.139, 12.862], [5.623, 4.022, 1.356], [4.767, 8.871, 12.309], [7.177, 8.475, 6.846], [12.616, 4.401, 12.395], [11.846, 1.69, 6.832], [8.197, 12.919, 1.625], [1.958, 12.742, 9.045], [4.886, 6.789, 2.972], [11.353, 7.132, 14.121], [1.589, 2.001, 9.175], [1.921, 3.475, 13.865], [11.893, 12.144, 4.786], [9.683, 0.187, 12.997], [5.96, 8.12, 8.461], [1.523, 12.78, 4.104], [1.862, 8.29, 2.182], [8.352, 10.458, 4.331], [6.48, 0.264, 10.794], [5.321, 12.659, 4.375], [10.341, 5.329, 4.18], [0.262, 7.471, 5.504], [1.364, 0.017, 0.443], [9.988, 9.541, 1.267], [8.912, 9.066, 10.011], [0.621, 7.461, 13.096], [12.215, 7.786, 10.704], [10.446, 3.155, 7.038], [8.283, 5.277, 4.062], [10.213, 10.598, 7.243], [9.03, 2.069, 5.97], [0.756, 4.903, 2.691], [11.71, 13.019, 0.993], [1.569, 5.1, 10.591], [3.751, 12.379, 12.448], [11.504, 0.468, 12.11], [12.858, 0.856, 3.208], [3.545, 11.544, 1.555], [12.34, 12.331, 9.342], [13.95, 1.86, 10.185], [0.207, 3.288, 5.499], [12.704, 4.799, 8.693], [10.917, 10.906, 12.435], [2.407, 9.214, 9.615], [10.587, 7.008, 7.441], [6.545, 9.468, 1.383], [1.405, 3.366, 3.852], [11.103, 3.594, 3.396], [3.615, 0.13, 6.777], [4.71, 1.367, 13.165], [4.709, 12.405, 0.131], [9.295, 1.607, 9.638], [9.565, 5.328, 10.617], [6.513, 6.388, 9.357], [7.268, 11.123, 12.274], [7.983, 7.361, 12.955], [3.629, 6.205, 4.533], [13.59, 10.338, 1.091], [3.144, 10.532, 6.38], [7.394, 5.274, 5.926], [2.995, 1.738, 10.629], [12.567, 6.707, 1.578], [6.019, 1.997, 4.692], [11.569, 8.641, 4.243], [0.168, 12.112, 12.058], [4.734, 4.799, 11.958], [6.101, 2.789, 8.247], [13.535, 9.144, 4.767], [4.46, 5.806, 1.28], [0.447, 9.55, 9.101], [3.745, 1.16, 2.434]]}}, "structure_relaxed_by_dft": {"cubic_cell_side_angstrom": 14.064, "positions_angstrom": {"Ge": [[10.407, 10.395, 5.05], [3.326, 12.43, 5.346], [5.157, 10.867, 11.448], [0.277, 11.54, 9.821], [5.667, 3.351, 13.286], [11.186, 13.416, 3.115], [8.238, 1.255, 11.53], [2.893, 1.622, 0.393], [9.108, 8.694, 7.817], [6.706, 9.108, 13.263], [8.219, 10.635, 2.106], [2.464, 13.352, 2.202], [3.288, 10.917, 8.494], [7.249, 0.939, 8.765], [12.715, 6.588, 12.398], [8.073, 6.988, 10.674], [12.144, 12.48, 11.472], [11.457, 10.834, 0.407], [13.651, 4.019, 10.412], [2.79, 3.684, 11.722], [11.097, 6.22, 9.362], [5.643, 0.143, 5.765], [7.046, 3.11, 6.242], [0.009, 8.149, 0.96], [1.558, 6.678, 3.716], [12.387, 2.336, 4.83]], "S": [[8.925, 13.782, 3.236], [7.253, 13.468, 7.141], [5.351, 11.286, 9.251], [7.827, 3.1, 12.796], [5.616, 4.032, 1.367], [4.723, 8.819, 12.265], [7.098, 8.456, 6.806], [12.546, 4.362, 12.297], [11.743, 1.619, 6.862], [8.168, 12.857, 1.593], [1.987, 12.664, 8.957], [4.857, 6.762, 3.002], [11.276, 7.108, 14.035], [1.612, 1.969, 9.108], [1.884, 3.495, 13.785], [11.82, 12.12, 4.796], [9.668, 0.23, 12.955], [5.899, 8.103, 8.441], [1.479, 12.647, 4.093], [1.879, 8.257, 2.181], [8.283, 10.43, 4.339], [6.426, 0.206, 10.716], [5.284, 12.6, 4.254], [10.289, 5.317, 4.13], [0.278, 7.448, 5.479], [1.307, 0.036, 0.434], [9.877, 9.489, 1.195], [8.797, 8.981, 9.988], [0.631, 7.433, 12.992], [12.103, 7.754, 10.614], [10.398, 3.156, 6.974], [8.24, 5.284, 4.049], [10.162, 10.572, 7.257], [8.976, 2.115, 5.868], [0.696, 4.848, 2.696], [11.659, 12.969, 0.992], [1.561, 5.077, 10.476], [3.747, 12.339, 12.379], [11.465, 0.506, 12.037], [12.828, 0.885, 3.184], [3.484, 11.457, 1.533], [12.319, 12.279, 9.244], [13.864, 1.817, 10.06], [0.239, 3.266, 5.533], [12.614, 4.785, 8.585], [10.862, 10.864, 12.318], [2.48, 9.149, 9.598], [10.481, 6.983, 7.363], [6.476, 9.366, 1.437], [1.41, 3.332, 3.858], [11.038, 3.534, 3.439], [3.628, 0.104, 6.732], [4.678, 1.362, 13.096], [4.681, 12.344, 0.15], [9.265, 1.52, 9.563], [9.469, 5.235, 10.521], [6.374, 6.33, 9.305], [7.247, 11.047, 12.27], [7.916, 7.25, 12.91], [3.592, 6.087, 4.516], [13.508, 10.301, 1.092], [3.206, 10.423, 6.321], [7.324, 5.286, 5.913], [2.97, 1.705, 10.615], [12.487, 6.687, 1.576], [5.962, 2.031, 4.628], [11.478, 8.619, 4.2], [0.208, 12.056, 11.991], [4.711, 4.823, 11.921], [6.044, 2.74, 8.21], [13.456, 9.11, 4.722], [4.483, 5.83, 1.272], [0.506, 9.425, 9.121], [3.72, 1.134, 2.42]]}}, "run_times": ["melt and quench on a learned NEP in LAMMPS, and an anneal on PET-MAD-S 1.6, 6 runs (100 atoms): 730 to 1,422 s each on 4 vCPUs (AMD EPYC, Intel Xeon).", "r²SCAN+rVV10 relaxation in VASP, 6 runs (100 atoms): 271 to 525 s each on 16 vCPUs (AMD EPYC, Intel Xeon).", "r²SCAN response to a field in VASP, 4 runs (100 atoms): 1,043 to 2,487 s each on 16 vCPUs (AMD EPYC, Intel Xeon).", "r²SCAN+rVV10 force constants in VASP, 4 runs (100 atoms): 510 to 823 s each on 16 vCPUs (Intel Xeon).", "r²SCAN+rVV10 elastic constants in VASP, 5 runs (100 atoms): 798 to 1,276 s each on 16 vCPUs (AMD EPYC, Intel Xeon).", "HSE06 levels in VASP, 4 runs (100 atoms): 153 to 191 s each on 16 vCPUs (AMD EPYC, Intel Xeon).", "r²SCAN optical spectrum in VASP, 4 runs (100 atoms): 481 to 1,083 s each on 16 vCPUs (AMD EPYC, Intel Xeon).", "r²SCAN+rVV10 elastic constants in VASP, with no result: 1,301 s on 16 vCPUs (AMD EPYC)."]}